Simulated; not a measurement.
{"formula": "Li2NiSn3O8", "space_group": "R-3m", "property": "effective masses", "method": {"name": "r²SCAN+U without spin–orbit coupling or phonons, as the bare bands' conductivity masses, averaged over each edge's carriers at 300 K", "program": "The DFT code and BoltzTraP2 26.3.1"}, "notes": ["A carrier's mass is the harmonic mean over directions.", "The distance to the next band is the least at one k-point, among the states within 0.1 eV of the edge.", "The moments are held in their order, which a real crystal may have lost at 300 K. Another order, even of nearly the same energy, can halve or double a heavy mass.", "Values are capped at 50 mₑ. A heavier mass is only rough, and the interpolation's noise can make it far too light.", "These masses can depend strongly on the U, and with the same U two codes differed by a quarter in one of our tests. Real carriers in such a crystal may hop as small polarons, which are left out.", "The remaining notes are on the crystal's structure and ground state.", "In our tests on oxides of divalent Mn or Ni, the gap in r²SCAN with a U was mostly too narrow, by up to 1.8 eV.", "r²SCAN+U can choose the wrong magnetic order, or give one to a crystal that really has none."], "caution": "Some of these results are doubtful; see the notes after them.", "structure": {"cell": {"a": 6.242, "c": 14.725}, "sites": [["Li", "6c", 0, 0, 0.3807], ["Ni", "3a", 0, 0, 0], ["Sn", "9d", 0.5, 0, 0.5], ["O", "6c", 0, 0, 0.2428], ["O", "18h", 0.1512, 0.8488, 0.0895]], "relaxed_in": "r²SCAN+U (U = 2.4 eV on Ni)", "starting_structure": "a calculated one, made by putting other elements into a structure from the Materials Project or the Crystallography Open Database and relaxing it with the learned potential PET-OMat"}, "values": {"electron_mass_mₑ": 0.38, "electron_masses_by_direction_mₑ": {"in the ab plane": 0.35, "along c": 0.43}, "electron_density_of_states_mass_mₑ": 0.37, "effective_density_of_conduction_states_at_300_K_per_cm3": 5.7e+18, "distance_to_the_next_conduction_band_of_its_spin_eV": 1.32, "hole_mass_mₑ": 16, "hole_masses_by_direction_mₑ": {"in the ab plane": 12, "along c": "over 50"}, "hole_density_of_states_mass_mₑ": 24, "effective_density_of_valence_states_at_300_K_per_cm3": 3e+21, "distance_to_the_next_valence_band_of_its_spin_eV": 0.0}, "ground_state": {"method": "r²SCAN+U", "program": "dft", "energy_above_hull_meV_per_atom": 9, "magnetic_order": "antiferromagnetic"}, "notes_on_the_results": {"notes": ["Holes: 12.0 mₑ in the ab plane and 52 along c, with a harmonic mean of 16.2. Their density-of-states mass, with all bands and valleys, is 24.1 mₑ. At the edge's own wavevector, the next band of its spin lies 0.21 eV lower. Among the states within 0.1 eV of the edge, that vertical distance falls to zero.", "The magnetic cell is twice as large as the crystal's primitive cell. That folds the bands, so the next band can be the same one, brought from another wavevector."], "on_the_method": {"known_error": "We have no test on magnets or on bands as narrow as its holes', whose masses depend strongly on the functional and the U, and whose real carriers often hop as small polarons."}}, "run_times": {"this_property": ["r²SCAN+U single point with band energies, 6 runs (28 atoms, 108 k-points, spin-polarised): from 11 s (bands at 28 k-points) to 88 s (bands at 320 k-points) on 16 vCPUs, summing to 4.0 min.", "BoltzTraP2, band interpolation and Boltzmann transport (28 atoms, 6 bands, 175 irreducible k-points): 11 s on 4 vCPUs (AMD EPYC).", "Together these used 65 vCPU-minutes."]}}